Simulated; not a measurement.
{"formula": "Li3Pu3SnS8", "space_group": "R-3m", "property": "Mössbauer parameters", "of": {"nucleus": "119Sn"}, "method": {"name": "r²SCAN", "program": "dft", "known_error": "In our tests its isomer shifts missed 27 measured ones by 0.12 mm/s on average, and its splittings were typically a quarter off, and too large for tin(II)."}, "notes": ["The parameters are for atoms at rest. Velocities are for the γ ray of 23.87 keV. The splitting has the sign of eQVzz, for the excited level's tabulated quadrupole moment Q of −132 mb (Stone, IAEA, INDC(NDS)-0833, 2021).", "The hyperfine field rests on the calculated magnetic order, leaves out its orbital and dipolar parts, and isn't given as a value. At Sb in Pd₂MnSb it was 15% too large (Phys. Rev. C 13, OSTI 7362589).", "The isomer shift is against CaSnO₃ or SnO₂, from the density at the nucleus by a straight line that is fitted to the measured shifts of 27 sites. How well it ranks similar crystals hasn't been tested.", "Spin–orbit coupling is left out, which can move the gradients at and beside Pu and Sn. In our tests it moved some heavy elements' by next to nothing, and Bi's in Bi₂Se₃ by over half.", "The gradients are those of the magnetic state, whose order, uneven filling of the orbitals or slight distortion can give a site a gradient or an asymmetry that the structure's symmetry forbids.", "The remaining notes are on the crystal's structure and ground state.", "A partly filled 5f shell has several states in r²SCAN, and a calculation can end in one that is up to 0.1 eV per atom above the lowest, with another gap and another ranking of the magnetic orders.", "r²SCAN puts the filled 5f levels of plutonium too high and the empty ones too low, which can close a gap, and then makes its magnetic order unreliable.", "r²SCAN can give a metal moments that are too large, or that the real one lacks, and can choose the wrong order."], "caution": "The crystal's structure or ground state is in some doubt; see the notes after the results.", "structure": {"cell": {"a": 7.966, "c": 18.332}, "sites": [["Li", "9d", 0.5, 0, 0.5], ["Pu", "9e", 0.5, 0, 0], ["Sn", "3a", 0, 0, 0], ["S", "6c", 0, 0, 0.2494], ["S", "18h", 0.1548, 0.8452, 0.0807]], "relaxed_in": "r²SCAN", "starting_structure": "a calculated one from the Alexandria database"}, "values": {"sites": {"Sn": {"isomer_shift_mm_per_s": 1.3, "quadrupole_splitting_mm_per_s": 0.13, "Vzz_1e21_V_per_m2": -1.61, "asymmetry": 0, "Vzz_axis": "along c", "contact_hyperfine_field_T": null}}}, "ground_state": {"method": "r²SCAN", "program": "dft", "energy_above_hull_meV_per_atom": 37, "magnetic_order": "ferromagnetic", "kind_of_order_is_decided_in_this_method": false}, "notes_on_the_results": {"notes": ["At Sn the calculation gives a contact hyperfine field of +89.9 T, counted as positive along the crystal's net spin moment.", "By Löwdin's projections, Sn's valence shell holds 1.18 s and 1.92 p electrons, of which the p orbital along the axis of Vzz holds 0.66 electrons, and the two across it 0.63 each on average. These counts move charge from anions to cations, so they compare only between sites with like neighbours, and to about 0.03 electron. In our tests an imbalance of under 0.2 electron followed the gradient poorly. In a few test crystals an s electron was worth about +3.6 mm/s of shift, and a p electron −0.4.", "The remaining notes are on the crystal's structure and ground state.", "The ground state's moments on plutonium are the spins alone, without the orbital moments that spin–orbit coupling brings. The real moments on plutonium, and their order, may be quite different, or they may vanish.", "The magnetic order is undecided, since the lowest states are too close to rank with confidence.", "Spin–orbit coupling takes the ground state's density of states at the Fermi level from 0.22 to 0.27 per eV per atom."]}, "run_times": {"this_property": ["r²SCAN single point with electric field gradients, 2 runs (15 atoms, spin-polarised): 74 s (676 k-points) and 88 s (7×7×7 k-mesh) on 16 vCPUs (Intel Xeon).", "r²SCAN single point (15 atoms, 400 k-points, spin-polarised): 55 s on 16 vCPUs (Intel Xeon).", "Together these used 58 vCPU-minutes."]}}